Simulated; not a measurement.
{"formula": "TmSb", "space_group": "Fm-3m", "property": "Seebeck coefficient against doping and temperature", "of": {"carriers": "electrons"}, "method": {"name": "Boltzmann equation at a constant relaxation time, on r²SCAN's bands with spin–orbit coupling and without rVV10", "program": "VASP 6.6.1 and BoltzTraP2 26.3.1", "known_error": "In our tests on six undoped semimetals at 300 K, it had the wrong sign in four, and missed the measured coefficients by 9 to 177 μV/K. In later tests with our DFT code on ScAs and WSi₂, whose bands overlap by over 1 eV, it had the right signs, and missed their small coefficients by up to 7 μV/K. Our only test on a doped crystal whose bands overlap by over 0.1 eV in r²SCAN was Cu₃SbSe₄, which is really a semiconductor, and there it missed measured coefficients by up to 340 μV/K."}, "notes": ["The bands are VASP's, with its own PAW files, since our DFT code can't give spin–orbit coupling with the PAW files that we made to hold 4f in the core. So their gap without the coupling can differ from the ground state's.", "Each mass is that of one parabolic band with as many electrons and the same conductivity or Seebeck coefficient. Those are of the electrons alone, and count the undoped crystal's own among them.", "While one sign of carrier conducts, the coefficient depends on how the relaxation time changes with energy, and not on its length. The second set of values has scattering in proportion to the density of states, which in doped crystals missed measurements by more, nearly always falling short, and sometimes had the wrong sign. Among undoped semimetals it had the measured sign in CoSi, NbP, NbAs, TaAs and ScAs, but on r²SCAN's bands not in Fe₂VAl.", "Doping only moves the Fermi level in the static crystal's bands, which is crude at 10²¹ per cm³. Phonon drag and polarons are left out, and whether the crystal can be so doped or so heated isn't calculated.", "The remaining notes are on the crystal's structure and ground state.", "Tm is calculated as trivalent, with its 4f electrons held in the core, so their moment and levels are left out. Its PAW file is pslibrary's, regenerated with an added f projector that was set by agreement with VASP.", "The ground state's values with spin–orbit coupling are our DFT code's without it, plus the changes that VASP finds in r²SCAN, since our DFT code can't add it with our PAW files that hold 4f electrons in the core."], "caution": "Some of these results are doubtful; see the notes after them.", "structure": {"cell": {"a": 6.083}, "sites": [["Tm", "4a", 0, 0, 0], ["Sb", "4b", 0.5, 0.5, 0.5]], "relaxed_in": "r²SCAN+rVV10", "starting_structure": "a measured one from the Crystallography Open Database"}, "values": {"net_doping_per_cm3": [1e+18, 1e+19, 1e+20, 1e+21], "seebeck_coefficient_microvolt_per_K": {"300 K": [-7, -7, -7, -10], "600 K": [-13, -13, -14, -19], "900 K": [-18, -19, -20, -27]}, "seebeck_coefficient_with_scattering_by_density_of_states_microvolt_per_K": {"300 K": [-4, -4, -4, -2], "600 K": [-6, -6, -6, -4], "900 K": [-8, -8, -8, -7]}, "conductivity_over_relaxation_time_1e18_per_ohm_m_s": {"300 K": [120, 120, 120, 150], "600 K": [120, 120, 120, 150], "900 K": [120, 120, 120, 150]}, "undoped_seebeck_coefficient_microvolt_per_K": {"300 K": -7, "600 K": -13, "900 K": -18}, "undoped_seebeck_coefficient_with_scattering_by_density_of_states_microvolt_per_K": {"300 K": -4, "600 K": -6, "900 K": -8}, "undoped_conductivity_over_relaxation_time_1e18_per_ohm_m_s": {"300 K": 120, "600 K": 120, "900 K": 120}, "undoped_carriers_of_each_sign_per_cm3": {"300 K": 5.1e+20, "600 K": 5.2e+20, "900 K": 5.5e+20}, "fermi_level_above_the_conduction_band_bottom_eV": {"300 K": [0.42, 0.42, 0.45, 0.66], "600 K": [0.42, 0.42, 0.45, 0.65], "900 K": [0.42, 0.42, 0.44, 0.65]}, "conductivity_mass_in_electron_masses": {"300 K": [0.22, 0.22, 0.23, 0.28], "600 K": [0.23, 0.23, 0.23, 0.29], "900 K": [0.24, 0.24, 0.24, 0.29]}, "seebeck_mass_in_electron_masses": {"300 K": [0.52, 0.52, 0.53, 0.63], "600 K": [0.53, 0.53, 0.54, 0.63], "900 K": [0.55, 0.55, 0.56, 0.64]}, "highest_power_factor_over_relaxation_time_1e10_W_per_m_K2_s": {"300 K": 1.4, "600 K": 5.4, "900 K": 12}, "doping_at_that_power_factor_per_cm3": {"300 K": 1e+21, "600 K": 1e+21, "900 K": 1e+21}, "seebeck_coefficient_at_that_power_factor_microvolt_per_K": {"300 K": -10, "600 K": -19, "900 K": -27}, "overlap_of_these_bands_eV": 1.34}, "ground_state": {"method": "r²SCAN+rVV10", "program": "our DFT code", "energy_above_hull_meV_per_atom": 0, "magnetic_order_without_4f_moments": "none"}, "notes_on_the_results": {"notes": ["The undoped crystal's own electrons and holes change the coefficient by 10 μV/K or more up to 10²⁰ per cm³ at 300 K, up to 10²¹ at 600 K and up to 10²¹ at 900 K, and the second set's often at heavier doping and lower temperature too. Those values hang on the overlap, and on giving electrons and holes the same relaxation time. r²SCAN can close a real gap. In our DFT code and without spin–orbit coupling, HSE06 gives these bands no gap.", "The bands have an overlap of 1.34 eV, against an overlap of 1.04 eV without spin–orbit coupling. A narrow gap or an overlap can change much with the method, and these results with it. The 4f electrons of Tm are held in the core. That leaves out their moments, which would scatter the carriers, and their levels, which may lie in the gap and trap them.", "Within 0.3 eV of their bottom, the conduction bands have minima at X (3 valleys). Valleys with a barrier of under 15 meV between them count as one.", "BoltzTraP2 interpolated the bands from 589 k-points that symmetry leaves distinct, and misses further points in and around the overlap by about 1 meV.", "If the real crystal has a gap, even HSE06 may leave it too narrow or closed, since the structure was relaxed without one, which can move the bonds that set it.", "The undoped values hang on the overlap, and the coefficient above all on the assumption that electrons and holes have the same relaxation time.", "The highest power factor is sought among the dopings of 10¹⁷ to 10²¹ per cm³ that give the coefficient the carriers' own sign, and leave the Fermi level within 0.5 eV of the overlap. At 300, 600 and 900 K it is still rising at one of those limits. At 300, 600 and 900 K its coefficient is under 100 μV/K in size, so the carriers' own conduction of heat would leave a poor thermoelectric."]}, "run_times": {"this_property": ["VASP, r²SCAN single point, 2 runs (2 atoms): 17 s (5×5×5 k-mesh, light settings) and 52 s (2,000 k-points) on 4 vCPUs (AMD EPYC).", "VASP, r²SCAN single point with band energies (2 atoms, 9×9×9 k-mesh, bands at 72 k-points): 44 s on 4 vCPUs (AMD EPYC).", "VASP, r²SCAN+SOC single point with band energies, 4 runs (2 atoms, 1,024 k-points): from 5.2 min (bands at 35 k-points) to 22 min (bands at 242 k-points) on 4 vCPUs (AMD EPYC), summing to 53 min.", "BoltzTraP2, band interpolation and Boltzmann transport (2 atoms, 8 bands, 589 irreducible k-points): 41 s on 4 vCPUs (AMD EPYC).", "BoltzTraP2, band interpolation and search for valleys (2 atoms, 8 bands, 589 irreducible k-points): 38 s on 4 vCPUs (AMD EPYC).", "Together these used 3.7 vCPU-hours."]}}